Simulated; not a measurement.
{"formula": "SrO", "space_group": "Fm-3m", "property": "Seebeck coefficient against doping and temperature", "of": {"carriers": "electrons"}, "method": {"name": "Boltzmann equation at a constant relaxation time, on HSE06's bands with spin–orbit coupling, as our own script fitted them to its levels and r²SCAN's", "program": "The DFT code and BoltzTraP2 26.3.1", "known_error": "In our only tests with gaps over 1 eV in r²SCAN, on three oxides and TiCoSb, whose gaps reach 2.2 eV, it fell short of all 14 measured coefficients, typically by a third."}, "notes": ["BoltzTraP2 interpolated the bands from 190 k-points that symmetry leaves distinct, and misses further points near the edges by about 1 meV.", "Each mass is that of one parabolic band with as many electrons and the same conductivity or Seebeck coefficient.", "While one sign of carrier conducts, the coefficient depends on how the relaxation time changes with energy, and not on its length. The second set of values has scattering in proportion to the density of states, which in doped crystals missed measurements by more, nearly always falling short, and sometimes had the wrong sign.", "The highest power factor is sought among the dopings of 10¹⁷ to 10²¹ per cm³ that give the coefficient the carriers' own sign, and leave the Fermi level within 0.5 eV of the gap.", "Doping only moves the Fermi level in the static crystal's bands, which is crude at 10²¹ per cm³. Phonon drag and polarons are left out, and whether the crystal can be so doped or so heated isn't calculated.", "The remaining notes are on the crystal's structure and ground state.", "The gap in r²SCAN is typically 20 to 30% too narrow, by our tests."], "caution": "The crystal's structure or ground state is in some doubt; see the notes after the results.", "values": {"net_doping_per_cm3": [1e+18, 1e+19, 1e+20, 1e+21], "seebeck_coefficient_microvolt_per_K": {"300 K": [-515, -318, -139, -36], "600 K": [-604, -407, -216, -70], "900 K": [-657, -459, -265, -100]}, "seebeck_coefficient_with_scattering_by_density_of_states_microvolt_per_K": {"300 K": [-466, -272, -105, -23], "600 K": [-558, -361, -175, -46], "900 K": [-611, -413, -222, -69]}, "conductivity_over_relaxation_time_1e18_per_ohm_m_s": {"300 K": [0.055, 0.55, 5.5, 53], "600 K": [0.054, 0.54, 5.4, 53], "900 K": [0.054, 0.54, 5.4, 52]}, "fermi_level_above_the_conduction_band_bottom_eV": {"300 K": [-0.09, -0.03, 0.06, 0.3], "600 K": [-0.23, -0.11, 0.02, 0.29], "900 K": [-0.4, -0.22, -0.03, 0.28]}, "conductivity_mass_in_electron_masses": {"300 K": [0.51, 0.51, 0.51, 0.53], "600 K": [0.52, 0.52, 0.52, 0.54], "900 K": [0.52, 0.52, 0.52, 0.54]}, "seebeck_mass_in_electron_masses": {"300 K": [1.2, 1.2, 1.2, 1.2], "600 K": [1.2, 1.2, 1.2, 1.2], "900 K": [1.2, 1.2, 1.2, 1.2]}, "highest_power_factor_over_relaxation_time_1e10_W_per_m_K2_s": {"300 K": 11, "600 K": 30, "900 K": 54}, "doping_at_that_power_factor_per_cm3": {"300 K": 1e+20, "600 K": 3e+20, "900 K": 6e+20}, "seebeck_coefficient_at_that_power_factor_microvolt_per_K": {"300 K": -129, "600 K": -132, "900 K": -132}, "gap_of_these_bands_eV": 4.77}, "structure": {"cell": {"a": 5.16}, "sites": [["Sr", "4a", 0, 0, 0], ["O", "4b", 0.5, 0.5, 0.5]], "relaxed_in": "r²SCAN", "starting_structure": "a measured one from the Crystallography Open Database"}, "ground_state": {"method": "r²SCAN", "program": "dft", "energy_above_hull_meV_per_atom": 0, "magnetic_order": "none"}, "notes_on_the_results": {"notes": ["The bands are r²SCAN's, corrected by a fit to HSE06's own levels at 58 k-points. Near the edges the fit misses a point that is left out of it by about 1 meV, on average.", "The bands have a gap of 4.77 eV, against a gap of 3.78 eV in r²SCAN with spin–orbit coupling.", "Within 0.3 eV of their bottom, the conduction bands have minima at X (3 valleys). Valleys with a barrier of under 15 meV between them count as one.", "The remaining notes are on the crystal's structure and ground state.", "Learned potentials relaxed some other structures of this formula and put them higher, and DFT didn't calculate them, so one may still be lower."]}, "run_times": {"this_property": ["r²SCAN+SOC single point with band energies, 4 runs (2 atoms, 7×7×7 k-mesh): from 5 s (bands at 110 k-points) to 6 s (bands at 65 k-points) on 4 vCPUs, summing to 22 s.", "Gaussian-process model of a hybrid's correction to the bands, 3 runs: 1 s each on 4 vCPUs (Intel Xeon), summing to 3 s.", "HSE06+SOC single point with band energies, 2 runs (2 atoms, 5×5×5 k-mesh, light settings): 22 s (bands at 20 k-points) and 28 s (bands at 28 k-points) on 16 vCPUs.", "BoltzTraP2, band interpolation and Boltzmann transport (2 atoms, 4 bands, 190 irreducible k-points): 9 s on 4 vCPUs (Intel Xeon).", "BoltzTraP2, band interpolation and search for valleys (2 atoms, 4 bands, 190 irreducible k-points): 6 s on 4 vCPUs (Intel Xeon).", "Together these used 16 vCPU-minutes."]}}